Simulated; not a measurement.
{"formula": "AgZn2", "space_group": "Fd-3m", "property": "Bader charges", "method": {"name": "r²SCAN, with Bader's analysis of the density", "program": "our DFT code", "known_error": "In our tests on over 100 crystals, our DFT code's and VASP's mean charges of an element differed by 0.01 e in the median, and by about 0.3 e at most, in perchlorates, where our DFT code's match a calculation with all the electrons."}, "notes": ["A Bader charge is not an oxidation state: in a salt it's usually smaller, and in an alloy it also counts how the atoms share the space.", "Our own script averages the atoms' charges, and gives any maximum of the density on a bond between two like atoms of a non-metal or metalloid to those atoms.", "Electrons between the atoms, as in an electride, count as an atom's unless the density has a maximum there."], "values": {"mean_charges_e": {"Ag": -0.13, "Zn": 0.07}, "mean_basin_volumes_Å3": {"Ag": 18.2, "Zn": 13.3}}, "structure": {"origin_choice": 2, "cell": {"a": 7.11}, "sites": [["Ag", "8a", 0.125, 0.125, 0.125], ["Zn", "16d", 0.5, 0.5, 0.5]], "relaxed_in": "r²SCAN", "starting_structure": "a calculated one from the Open Quantum Materials Database"}, "ground_state": {"method": "r²SCAN", "program": "our DFT code", "energy_above_hull_meV_per_atom": 0, "magnetic_order": "none"}, "run_times": {"this_property": ["Our DFT code, r²SCAN single point with Bader charges (6 atoms, 1,024 k-points): 10 s on 4 vCPUs (AMD EPYC)."]}}